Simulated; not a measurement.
{"formula": "CmZnSbO", "space_group": "P4/nmm", "property": "band gap", "method": {"name": "HSE06, without phonons or spin–orbit coupling", "program": "dft", "known_error": "We have no test on such magnets, and in our tests on four magnetic dioxides of actinides HSE06 missed the measured gap by 0.3 eV on average."}, "notes": ["HSE06's band edges were sought on its k-mesh, at points where the ground state's bands lie at or near their edges, and where its own levels pointed to a narrower gap. So a place that symmetry doesn't fix is usually taken from those bands, and is only rough.", "HSE06 with spin–orbit coupling isn't set up here for magnets.", "Coordinates of k are in the reciprocal axes of the conventional cell.", "The remaining notes are on the crystal's structure and ground state.", "Nearly all the compounds of Cm from which the hull is built are copies of like elements' compounds, so a missing competing phase is likelier than usual.", "The ground state's two gaps alone don't show whether spin–orbit coupling has inverted the bands.", "r²SCAN can choose the wrong magnetic order, or give one to a crystal that really has none."], "values": {"band_gap_eV": 0.89, "gap_type": "indirect, but nearly direct", "valence_top_at": "near k = (0.2, 0, 0)", "conduction_bottom_at": "Γ", "least_direct_gap_eV": 0.91, "least_direct_gap_at": "Γ", "band_gap_with_spin_orbit_eV": null}, "structure": {"origin_choice": 2, "cell": {"a": 4.129, "c": 9.503}, "sites": [["Cm", "2c", 0.25, 0.25, 0.3824], ["Zn", "2a", 0.75, 0.25, 0], ["Sb", "2c", 0.25, 0.25, 0.8161], ["O", "2b", 0.75, 0.25, 0.5]], "relaxed_in": "r²SCAN", "starting_structure": "a guess, made by putting other elements into another crystal's structure, with its cell estimated from like compounds, by learned potentials and a fit to DFT's volumes"}, "ground_state": {"method": "r²SCAN", "program": "dft", "energy_above_hull_meV_per_atom": 0, "band_gap_eV": 0.5, "band_gap_with_spin_orbit_eV": 0.25, "magnetic_order": "antiferromagnetic"}, "notes_on_the_results": {"notes": ["Spin–orbit coupling, which is left out, splits the 5f bands of curium, and may change this gap markedly."]}, "run_times": {"this_property": ["HSE06 single point with band energies, 2 runs (8 atoms, 75 k-points, bands at 7 k-points, spin-polarised): 2.7 to 3.1 min each on 16 vCPUs (Intel Xeon).", "PBEsol+U single point, 2 runs (8 atoms, 16 k-points, spin-polarised): 7 to 8 s each on 4 vCPUs (Intel Xeon).", "PBEsol+U search for the lowest filling of the orbitals (8 atoms, 16 k-points, spin-polarised, light settings): 4 s on 4 vCPUs (Intel Xeon).", "Together these used 95 vCPU-minutes."]}}